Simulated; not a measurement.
{"formula": "KBiZn2Cl8", "space_group": "R-3", "property": "refractive index and optical absorption", "method": {"name": "r²SCAN with spin–orbit coupling, by independent particles, with the shift that would give HSE06's gap without the coupling, and without excitons, local fields or phonons", "program": "dft", "known_error": "In our tests it missed 15 measured gaps of compounds of Tl, Pb or Bi by 0.4 eV on average, mostly too low, and eight refractive indices were 4% too high."}, "notes": ["Each transition is smeared by 0.1 eV, which limits how well an onset is placed.", "The remaining notes are on the crystal's structure and ground state.", "Without spin–orbit coupling, the gap in r²SCAN+rVV10 of a compound of Pb, Bi or Po can be far wider than the real one, as it is in PbTe and Bi₂Te₃.", "With spin–orbit coupling a gap in r²SCAN+rVV10 is usually too narrow, so it needn't be nearer the real one than the gap without."], "values": {"refractive_index_at_long_wavelengths": 1.9, "electronic_permittivity": 3.62, "refractive_index_at_589_nm": 1.97, "refractive_index_at_589_nm_by_polarisation": {"across c": 1.97, "along c": 1.98}, "birefringence_at_long_wavelengths": 0.013, "birefringence_at_589_nm": 0.016, "abbe_number": 17, "onset_of_direct_absorption_at_1_per_μm_eV": 3.52, "onset_above_band_gap_eV": 0.07, "onset_of_direct_absorption_at_10_per_μm_eV": 3.84, "direct_absorption_at_589_nm_per_μm": 0, "efficiency_of_an_ideal_solar_cell_0.5_μm_thick_by_direct_absorption_percent": 1.1}, "structure": {"cell": {"a": 6.341, "c": 27.224}, "sites": [["K", "3a", 0, 0, 0], ["Bi", "3b", 0, 0, 0.5], ["Zn", "6c", 0, 0, 0.2548], ["Cl", "6c", 0, 0, 0.3349], ["Cl", "18f", 0.0091, 0.3177, 0.8911]], "relaxed_in": "r²SCAN+rVV10", "starting_structure": "a calculated one from the Alexandria database"}, "ground_state": {"method": "r²SCAN+rVV10", "program": "dft", "energy_above_hull_meV_per_atom": 44, "magnetic_order": "none"}, "notes_on_the_results": {"notes": ["Every transition is moved up by 0.76 eV, which without the coupling would make the least direct gap 4.65 eV, as in HSE06. The coupling narrows r²SCAN's least direct gap by 1.13 eV, to 2.76 eV, which the shift makes 3.52 eV. It narrows r²SCAN's band gap by 1.04 eV, and the same change turns the 4.49 eV in HSE06 into 3.45 eV.", "Up to 11 eV, the mean ε₂, smoothed by 0.1 eV, has peaks of 2.9 at 4.1 eV, 3.9 at 6.0 eV and 4.3 at 10.7 eV.", "Without the coupling, by the same functional and shift, absorption would reach 1 per μm at 4.65 eV, which is 0.16 eV above its band gap of 4.49 eV; the index at 589 nm would be 1.92; the Abbe number would be 24.5; a film's efficiency would be 0.0%."]}, "run_times": {"this_property": ["r²SCAN single point, 2 runs (12 atoms): 8 s (32 k-points) and 19 s (196 k-points) on 4 vCPUs (Intel Xeon).", "r²SCAN single point with band energies, 3 runs (12 atoms, 32 k-points): from 15 s (bands at 30 k-points) to 19 s (bands at 51 k-points) on 4 vCPUs (Intel Xeon), summing to 51 s.", "HSE06 single point with band energies (12 atoms, 25 k-points, bands at 5 k-points): 25 s on 16 vCPUs (Intel Xeon).", "r²SCAN+SOC single point with band energies (12 atoms, 32 k-points, with a search for the band edges over many further k-points): 12 s on 16 vCPUs (Intel Xeon).", "r²SCAN+SOC single point with independent-particle optics (12 atoms, 81 k-points, 2,187-point k-mesh for the optics, 220 bands): 13 min on 16 vCPUs (Intel Xeon).", "r²SCAN single point with independent-particle optics (12 atoms, 81 k-points, 2,187-point k-mesh for the optics, 110 bands): 90 s on 16 vCPUs (Intel Xeon).", "r²SCAN single point with independent-particle optics (12 atoms, 49 k-points, 110 bands, k·p interpolation between the k-points): 40 s on 4 vCPUs (Intel Xeon).", "Together these used 4.1 vCPU-hours."]}}